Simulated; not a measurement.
{"material": "amorphous SiO₂/largely crystalline HfO₂ with an oxide layer of 75% La and 25% Ga", "family": "dipole layers between amorphous silica and largely crystalline hafnia", "design": {"dopant": "La", "codopant": "Ga", "share": 25}, "added_cations_1e14_per_cm2": {"Ga": 1.81, "La": 5.44}, "method": "Learned potentials made this structure. NEP89 quenched the two films, and PET-MAD relaxed them, and then, with every mass set to 25 u, melted the middle of the stack at 5000 K, held it at 3200 K for 4.5 ps, cooled it to 1400 K in 9 ps and then to 100 K, and relaxed it. r²SCAN at 500 eV (PAW, Γ point, dipole correction) then relaxed it for up to 12 steps, towards 0.12 eV/Å. Atoms tagged 0 stayed where the potentials put them, and those tagged 2 moved as one body. The undoped stacks' and crystalline oxides' values were calculated beforehand in the DFT code, with the same PAW files. A threshold shift is the vacuum step of a blank, which is the same stack with a layer of HfO₂, less this stack's.", "check_against_measurements": "This method missed its check: for six elements, differences between mean shifts were 0.32 V off, where 0.25 was allowed and predicting no change gives 0.44. That supports a large change's direction, and not its size. The other quantities are unchecked. No measured shift was compared for Ga.", "limits": "There is no silicon channel, gate metal or fixed charge, and the layer was put at the interface by hand. The potentials have no explicit long-range electrostatics. PET-MAD's energies favour large dipoles more than r²SCAN's do, so it probably exaggerates differences between layers. The slab's free faces can set its gap. The melt's height is fixed by an assumed volume for each oxide, which the added thickness mostly repeats.", "note": "This is one small glass. Its step scatters from glass to glass by 0.6 to 1.2 V, depending on the layer, so only the mean of many is a prediction. A state's shares are as the DFT code divides it among the atoms, and another division would give other shares.", "zero_of_the_shifts": "The blank only adds HfO₂ to HfO₂, which should shift nothing, yet its vacuum step lies 0.26 ± 0.05 V from that of the stack with no layer, for an unknown cause. So the zero of these shifts is unsure by about that much, and those from the blank were mostly more negative than the measured ones.", "threshold_shift_of_all_cells_V": {"mean": -0.557, "standard_error": 0.062, "cells": 128, "mean_from_the_stack_with_no_layer": -0.292}, "r2SCAN": {"vacuum_step_hafnia_less_silica_eV": -1.228, "slab_gap_eV": 4.272, "highest_filled_state_shares": {"Si": 0.0, "O": 0.94, "Hf": 0.02, "La": 0.03, "Ga": 0.01}, "lowest_empty_state_shares": {"Si": 0.0, "O": 0.4, "Hf": 0.6, "La": 0.0, "Ga": 0.0}, "threshold_shift_V": -1.174, "largest_force_left_eV_per_angstrom": 0.088, "dopants": {"Ga": {"effective_coordination_number": 3.88, "oxygen_bond_angstrom": 1.861, "share_of_its_oxygens_on_Si": 0.38, "share_of_its_oxygens_on_Hf": 0.25}, "La": {"effective_coordination_number": 5.46, "oxygen_bond_angstrom": 2.417, "share_of_its_oxygens_on_Si": 0.61, "share_of_its_oxygens_on_Hf": 0.35}}, "Si_O_Si_bridges": 40, "oxygens_on_one_Si": 16, "O_O_bonds": 0}, "structure_from_the_learned_potentials": {"cell_angstrom": [10.5, 10.5, 29.0], "elements": "Si O O O O O Si Si Si O O Si O O O O Si O Si O O Si Si O O O Si O O Si O O Si Si O Si O Si O O Si Si Si O O O O O Si O O O O O O O O O Si O O O Si O Si O Si O O O Si O Hf Hf Hf O O O O O O O O O O O O Hf Hf Hf O O Hf Hf Hf O Hf Hf O Hf Hf O O O O O Hf O O O Hf Hf O Hf O O O Hf O Hf O O O O O O O O Hf O O O O O O Hf Hf Hf O Hf O O O O O O O La O O O La O La O O O Ga La O La La O Ga", "tags": "11100010111010010101100000010100011110001100100101010010101101101001010122221122211221111112112221212121112211112111221221111222221221212221112211111111111111111111", "positions_angstrom": [[8.58, 2.979, 10.956], [9.347, 5.295, 9.644], [4.262, 9.964, 9.787], [1.648, 9.165, 5.488], [3.771, 7.743, 5.11], [7.476, 1.032, 5.751], [9.926, 4.4, 15.374], [8.667, 5.42, 8.164], [6.192, 6.383, 14.58], [8.677, 4.048, 14.415], [7.847, 4.046, 11.989], [5.131, 8.196, 5.897], [5.98, 5.894, 16.124], [7.151, 5.95, 8.044], [3.136, 3.356, 7.054], [7.596, 7.04, 11.389], [9.757, 3.975, 6.142], [7.578, 3.033, 9.68], [4.71, 3.02, 7.026], [5.48, 3.454, 11.223], [1.55, 4.358, 9.234], [0.182, 9.459, 6.104], [2.316, 7.725, 5.807], [6.136, 0.165, 7.774], [9.752, 8.157, 5.767], [8.655, 4.036, 7.331], [6.038, 0.501, 6.214], [2.955, 8.931, 12.039], [9.465, 2.635, 5.337], [0.295, 4.706, 10.246], [4.958, 1.707, 6.088], [1.26, 6.576, 5.387], [10.224, 6.617, 5.952], [4.028, 8.775, 10.888], [5.854, 5.188, 13.428], [6.01, 2.612, 9.907], [2.64, 4.53, 20.163], [5.891, 5.716, 7.056], [1.317, 1.88, 8.355], [0.708, 3.971, 6.859], [5.785, 10.27, 9.277], [6.305, 3.827, 12.619], [0.189, 0.71, 8.514], [9.818, 6.382, 7.523], [2.264, 6.662, 16.659], [0.458, 9.828, 7.68], [9.933, 0.17, 5.388], [6.127, 1.037, 10.237], [9.016, 1.282, 6.105], [10.149, 3.25, 10.726], [6.062, 6.858, 5.882], [10.289, 0.36, 10.052], [9.345, 1.273, 7.725], [4.539, 5.926, 7.947], [3.756, 7.519, 9.85], [2.402, 7.455, 7.417], [10.43, 0.088, 12.758], [9.585, 5.311, 5.214], [9.479, 0.199, 11.479], [0.652, 5.585, 11.519], [4.741, 8.423, 7.468], [5.579, 8.788, 11.775], [1.23, 7.972, 16.587], [5.104, 2.772, 8.57], [7.155, 8.507, 11.06], [5.697, 9.625, 5.391], [1.774, 3.389, 7.924], [8.559, 1.559, 11.749], [5.662, 4.224, 6.456], [7.691, 6.957, 14.42], [3.788, 7.325, 8.224], [6.729, 8.976, 9.564], [4.452, 4.476, 23.45], [7.952, 9.729, 23.468], [6.202, 1.812, 22.353], [7.952, 0.697, 22.076], [6.208, 7.348, 20.134], [4.247, 0.047, 14.087], [6.204, 8.434, 23.837], [4.453, 3.223, 21.865], [7.956, 8.478, 21.883], [7.518, 5.019, 18.923], [6.189, 9.952, 20.033], [6.2, 5.623, 23.882], [6.199, 0.378, 23.889], [9.863, 9.741, 19.51], [7.801, 7.434, 18.046], [2.812, 5.915, 18.616], [4.272, 3.267, 19.768], [6.077, 6.21, 18.129], [7.766, 10.004, 18.101], [4.452, 0.696, 22.068], [9.467, 6.129, 18.387], [1.029, 3.236, 19.677], [4.452, 9.73, 23.465], [0.952, 0.697, 22.069], [0.952, 4.478, 23.455], [8.167, 3.352, 19.789], [4.455, 8.476, 21.881], [6.191, 0.868, 18.368], [7.951, 4.476, 23.453], [1.854, 4.032, 17.895], [2.702, 0.38, 23.886], [9.485, 4.964, 16.809], [4.385, 7.33, 18.252], [4.362, 2.038, 18.126], [2.704, 7.066, 22.362], [9.699, 3.184, 23.828], [9.742, 2.028, 20.24], [2.633, 9.798, 19.876], [4.474, 8.735, 19.742], [0.994, 8.493, 19.75], [9.705, 8.436, 23.838], [7.863, 8.712, 19.749], [9.918, 4.487, 19.591], [9.506, 0.268, 16.227], [7.953, 5.952, 22.07], [9.702, 1.815, 22.357], [4.682, 4.799, 18.563], [9.704, 7.067, 22.363], [2.704, 5.625, 23.883], [2.824, 7.3, 20.245], [9.489, 7.348, 20.219], [0.362, 5.482, 14.556], [2.726, 1.936, 20.13], [2.704, 3.184, 23.821], [0.948, 3.224, 21.871], [9.703, 0.379, 23.89], [2.702, 1.813, 22.351], [7.952, 3.224, 21.868], [6.46, 1.252, 16.369], [9.702, 5.624, 23.883], [0.954, 5.949, 22.069], [0.907, 1.607, 18.302], [0.953, 8.475, 21.881], [9.568, 0.743, 18.177], [0.952, 9.731, 23.464], [6.203, 7.067, 22.361], [6.201, 3.182, 23.822], [2.776, 0.593, 18.259], [6.189, 2.347, 20.079], [1.603, 9.162, 17.677], [4.454, 5.949, 22.064], [2.702, 8.437, 23.835], [2.529, 1.243, 16.219], [10.153, 7.636, 16.84], [7.168, 9.93, 14.233], [9.14, 5.996, 12.764], [4.557, 10.047, 18.088], [1.472, 8.362, 15.013], [6.26, 2.598, 13.634], [2.592, 6.017, 14.447], [0.915, 6.674, 18.818], [8.296, 1.606, 14.628], [8.382, 9.501, 11.467], [5.071, 7.56, 14.305], [0.157, 2.942, 15.563], [1.81, 3.007, 16.347], [8.232, 8.782, 16.004], [8.062, 2.088, 18.255], [1.98, 10.196, 13.814], [4.653, 2.043, 15.344], [3.005, 3.93, 15.202], [5.528, 9.306, 13.719]]}, "structure_after_r2SCAN": {"cell_angstrom": [10.5, 10.5, 29.0], "elements": "Si O O O O O Si Si Si O O Si O O O O Si O Si O O Si Si O O O Si O O Si O O Si Si O Si O Si O O Si Si Si O O O O O Si O O O O O O O O O Si O O O Si O Si O Si O O O Si O Hf Hf Hf O O O O O O O O O O O O Hf Hf Hf O O Hf Hf Hf O Hf Hf O Hf Hf O O O O O Hf O O O Hf Hf O Hf O O O Hf O Hf O O O O O O O O Hf O O O O O O Hf Hf Hf O Hf O O O O O O O La O O O La O La O O O Ga La O La La O Ga", "tags": "11100010111010010101100000010100011110001100100101010010101101101001010122221122211221111112112221212121112211112111221221111222221221212221112211111111111111111111", "positions_angstrom": [[8.593, 2.884, 10.853], [9.382, 5.276, 9.635], [4.23, 9.922, 9.726], [1.648, 9.165, 5.488], [3.771, 7.743, 5.11], [7.476, 1.032, 5.751], [9.94, 4.103, 15.066], [8.667, 5.42, 8.164], [6.159, 6.187, 14.388], [8.656, 3.812, 14.154], [7.811, 3.962, 11.817], [5.131, 8.196, 5.897], [6.01, 5.582, 15.876], [7.151, 5.95, 8.044], [3.136, 3.356, 7.054], [7.555, 6.948, 11.246], [9.757, 3.975, 6.142], [7.599, 2.9, 9.574], [4.71, 3.02, 7.026], [5.45, 3.365, 11.123], [1.596, 4.351, 9.224], [0.182, 9.459, 6.104], [2.316, 7.725, 5.807], [6.136, 0.165, 7.774], [9.752, 8.157, 5.767], [8.655, 4.036, 7.331], [6.038, 0.501, 6.214], [2.916, 8.882, 11.963], [9.465, 2.635, 5.337], [0.335, 4.664, 10.218], [4.958, 1.707, 6.088], [1.26, 6.576, 5.387], [10.224, 6.617, 5.952], [4.012, 8.743, 10.845], [5.783, 5.038, 13.235], [6.028, 2.518, 9.854], [2.71, 4.172, 19.803], [5.891, 5.716, 7.056], [1.317, 1.88, 8.355], [0.708, 3.971, 6.859], [5.764, 10.206, 9.247], [6.306, 3.69, 12.488], [0.189, 0.71, 8.514], [9.818, 6.382, 7.523], [2.331, 6.315, 16.298], [0.458, 9.828, 7.68], [9.933, 0.17, 5.388], [6.117, 0.952, 10.226], [9.016, 1.282, 6.105], [10.161, 3.21, 10.665], [6.062, 6.858, 5.882], [10.329, 0.319, 10.039], [9.345, 1.273, 7.725], [4.539, 5.926, 7.947], [3.742, 7.472, 9.838], [2.402, 7.455, 7.417], [10.35, -0.009, 12.741], [9.585, 5.311, 5.214], [9.468, 0.099, 11.418], [0.752, 5.517, 11.486], [4.741, 8.423, 7.468], [5.562, 8.711, 11.672], [1.295, 7.605, 16.244], [5.104, 2.772, 8.57], [7.133, 8.423, 10.955], [5.697, 9.625, 5.391], [1.774, 3.389, 7.924], [8.567, 1.474, 11.654], [5.662, 4.224, 6.456], [7.672, 6.73, 14.22], [3.788, 7.325, 8.224], [6.697, 8.898, 9.467], [4.527, 4.098, 23.089], [8.027, 9.351, 23.108], [6.277, 1.434, 21.993], [8.027, 0.319, 21.715], [6.274, 6.982, 19.795], [4.282, -0.104, 13.95], [6.279, 8.056, 23.477], [4.528, 2.845, 21.504], [8.031, 8.1, 21.522], [7.608, 4.696, 18.622], [6.256, 9.583, 19.699], [6.275, 5.246, 23.522], [6.274, -0.0, 23.529], [9.944, 9.372, 19.188], [7.87, 7.115, 17.716], [2.893, 5.575, 18.241], [4.338, 2.924, 19.42], [6.155, 5.885, 17.861], [7.857, 9.702, 17.81], [4.527, 0.318, 21.707], [9.54, 5.788, 18.062], [1.105, 2.896, 19.325], [4.527, 9.353, 23.104], [1.027, 0.319, 21.708], [1.027, 4.1, 23.095], [8.249, 3.016, 19.439], [4.53, 8.098, 21.521], [6.259, 0.537, 18.048], [8.026, 4.098, 23.093], [1.939, 3.694, 17.537], [2.777, 0.002, 23.525], [9.554, 4.554, 16.548], [4.455, 7.007, 17.9], [4.42, 1.714, 17.768], [2.779, 6.688, 22.002], [9.774, 2.806, 23.468], [9.81, 1.656, 19.884], [2.692, 9.446, 19.527], [4.531, 8.391, 19.393], [1.074, 8.13, 19.396], [9.78, 8.059, 23.478], [7.943, 8.365, 19.415], [10.003, 4.128, 19.257], [9.643, -0.034, 15.954], [8.028, 5.574, 21.709], [9.776, 1.437, 21.997], [4.767, 4.464, 18.248], [9.779, 6.69, 22.003], [2.779, 5.247, 23.522], [2.907, 6.942, 19.89], [9.562, 6.983, 19.875], [0.33, 5.233, 14.294], [2.807, 1.572, 19.776], [2.778, 2.807, 23.46], [1.023, 2.846, 21.511], [9.778, 0.002, 23.529], [2.777, 1.436, 21.991], [8.027, 2.847, 21.508], [6.53, 0.937, 16.088], [9.777, 5.247, 23.523], [1.029, 5.571, 21.708], [0.984, 1.28, 17.966], [1.028, 8.097, 21.521], [9.646, 0.421, 17.905], [1.027, 9.353, 23.104], [6.278, 6.689, 22.001], [6.276, 2.804, 23.462], [2.837, 0.258, 17.928], [6.263, 1.984, 19.724], [1.682, 8.807, 17.318], [4.529, 5.572, 21.704], [2.777, 8.059, 23.475], [2.545, 0.969, 15.887], [10.224, 7.261, 16.536], [7.228, 9.662, 14.006], [9.108, 5.859, 12.577], [4.62, 9.728, 17.764], [1.465, 8.022, 14.67], [6.305, 2.435, 13.464], [2.539, 5.728, 13.979], [1.001, 6.308, 18.492], [8.362, 1.36, 14.412], [8.386, 9.405, 11.321], [5.067, 7.383, 14.155], [0.186, 2.639, 15.155], [1.822, 2.728, 15.97], [8.335, 8.521, 15.733], [8.157, 1.786, 17.895], [1.957, 10.065, 13.795], [4.714, 1.875, 15.145], [2.976, 3.65, 14.795], [5.531, 9.137, 13.621]]}, "run_times": ["melt and quench of 2 cells with the learned potential PET-MAD, 64 runs (164 atoms): 2,234 to 7,259 s each on 4 vCPUs (AMD EPYC, Intel Xeon).", "r²SCAN relaxation, 128 runs (164 atoms): 120 to 1,363 s each on 16 vCPUs (AMD EPYC, Intel Xeon).", "HSE06 single point, 4 runs (164 atoms): 431 to 812 s each on 16 vCPUs (AMD EPYC, Intel Xeon)."]}